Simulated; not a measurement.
{"formula": "MgTiNi2Sn2", "space_group": "R3m", "property": "plasma frequency and Fermi velocity", "method": {"name": "r²SCAN", "program": "The DFT code and BoltzTraP2 26.3.1", "known_error": "In our tests on 28 metals, its plasma frequencies missed the measured ones by 13% in the median and were mostly too high, most of all in the magnets Fe and FeSn, at 1.7 and 2.6 times the measured."}, "notes": ["BoltzTraP2 interpolated the bands from 213 irreducible k-points. The sums over the Fermi surface are at 300 K, without spin–orbit coupling. The plasma frequency is Drude's, unscreened. All electrons are taken to have one mean free path λ, which isn't calculated. Correlations that make electrons heavier are left out."], "values": {"plasma_frequency_eV": 3.5, "rms_fermi_velocity_1e5_m_per_s": 3.42, "resistivity_times_mean_free_path_1e-16_ohm_m2": 15.7, "lowest_plasma_frequency_eV": 2.71, "highest_plasma_frequency_eV": 3.83, "resistivity_times_mean_free_path_along_best_axis_1e-16_ohm_m2": 12.7, "resistivity_times_mean_free_path_along_worst_axis_1e-16_ohm_m2": 29.2}, "structure": {"cell": {"a": 4.217, "c": 20.999}, "sites": [["Mg", "3a", 0, 0, 0], ["Ti", "3a", 0, 0, 0.4949], ["Ni", "3a", 0, 0, 0.1258], ["Ni", "3a", 0, 0, 0.6174], ["Sn", "3a", 0, 0, 0.2458], ["Sn", "3a", 0, 0, 0.7475]], "relaxed_in": "r²SCAN", "starting_structure": "a calculated one, made by putting other elements into a structure from the Materials Project or the Crystallography Open Database and relaxing it with the learned potential PET-OMat"}, "ground_state": {"method": "r²SCAN", "program": "dft", "energy_above_hull_meV_per_atom": 64, "magnetic_order": "none"}, "notes_on_the_results": {"notes": ["The plasma frequency is 3.83 eV in the ab plane and 2.71 along c, with a root mean square of 3.50. On their own k-mesh, these sums have 0.72 states per eV and atom at the Fermi level.", "The resistivity times λ is 12.7 × 10⁻¹⁶ Ω m² in the ab plane and 29.2 along c, with a harmonic mean of 15.7."]}, "run_times": {"this_property": ["r²SCAN single point with band energies, 2 runs (6 atoms, 500 k-points): 16 s (bands at 98 k-points) and 22 s (bands at 213 k-points) on 4 vCPUs (AMD EPYC).", "r²SCAN single point with band energies (6 atoms, 500 k-points, bands at 320 k-points): 13 s on 16 vCPUs (AMD EPYC).", "BoltzTraP2, band interpolation and Boltzmann transport, 2 runs (6 atoms, 5 bands): 3 s (98 irreducible k-points) and 4 s (213 irreducible k-points) on 4 vCPUs (AMD EPYC).", "Together these used 6.5 vCPU-minutes."]}}